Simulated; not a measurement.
{"formula": "La6PtSn2", "space_group": "P-62m", "property": "surface energy and work function", "of": {"face": "(1 0 -1 0)", "termination": "half a plane of La2Pt, with La at 1.80 Å beneath it as cut"}, "method": {"name": "r²SCAN on a slab", "program": "dft", "known_error": "In our r²SCAN tests on four faces of Fe and Ni, work functions were 0.25 to 1.0 eV too low, and Fe's mean surface energy matched measurement; other magnets' are untested."}, "notes": ["The slab was started in the crystal's magnetic order, and no other was tried at the face.", "The surface stress is rough: in our test on one face of a metal, it went from 0.8 to 1.9 N/m with the mesh and the thickness.", "The moments are sizes, for each element's outermost atoms, however deep those lie. Each is within a sphere whose radius is about 0.4 of its atom's shortest bond, so a change in that bond at the face changes the value by that alone.", "The cut leaves half of one plane on each side, and a face that ends in a whole plane can have very different values.", "The slab is bare and stoichiometric. A learned potential (PET-OMat) chose its cut and starting positions, from which r²SCAN relaxed it. A reconstruction may have been missed, and no other thickness was tried.", "The values leave out spin–orbit coupling.", "The remaining notes are on the crystal's structure and ground state.", "r²SCAN can give a metal moments that are too large, or that the real one lacks, and can choose the wrong order."], "caution": "The crystal's structure or ground state is in some doubt; see the notes after the results.", "structure": {"cell": {"a": 8.725, "c": 4.403}, "sites": [["La", "3f", 0.4105, 0, 0], ["La", "3g", 0.7588, 0, 0.5], ["Pt", "1a", 0, 0, 0], ["Sn", "2d", "1/3", "2/3", 0.5]], "relaxed_in": "r²SCAN", "starting_structure": "a calculated one from the Alexandria database", "slab": {"atoms": 36, "thickness_A": 15.1, "surface_cell": {"a": 4.4, "b": 17.43, "gamma": 90.0}}}, "values": {"surface_energy_J_per_m2": 0.86, "work_function_eV": 3.0, "tensile_surface_stress_averaged_over_directions_N_per_m": 0.3, "outer_atoms_move_out_from_slab_middle_A": {"La": {"least": -0.27, "greatest": 0.16}, "Pt": -0.77}, "moment_within_spheres_of_topmost_atoms_μB": {"La": {"least": 0.02, "greatest": 0.4}}, "their_moment_within_spheres_in_the_crystal_μB": {"La": 0.1}}, "ground_state": {"method": "r²SCAN", "program": "dft", "energy_above_hull_meV_per_atom": 32, "magnetic_order": "antiferromagnetic", "kind_of_order_is_decided_in_this_method": false}, "notes_on_the_results": {"notes": ["The cut breaks 15.6 La–La (3.62 to 3.83 Å), 10.4 La–Pt (3.04 to 3.59 Å) and 7.8 La–Sn (3.38 to 3.44 Å) bonds per nm², for the two new faces together.", "Another cut of this face gives 0.82 J/m².", "The remaining notes are on the crystal's structure and ground state.", "The magnetic order is undecided, since the lowest states are too close to rank with confidence.", "In its magnetic order, a distortion shifts atoms by up to 0.02 Å, which is averaged out in the structure that is given."]}, "run_times": {"this_property": ["The learned potential PET-OMat, first guess at the structure, which DFT may not use (18 atoms): 9 s on 4 vCPUs (AMD EPYC).", "The learned potential PET-OMat, screening and relaxations of candidate slabs, 3 runs (at most 96 atoms): from 28 s (1 face) to 4.2 min (10 faces) on 16 vCPUs (AMD EPYC), summing to 5.9 min.", "r²SCAN relaxation in a fixed cell, 3 runs (spin-polarised, cell with vacuum): from 4.0 min (18 atoms, 45 k-points, 7 steps) to 21 min (36 atoms, 27 k-points, 9 steps) on 16 vCPUs (AMD EPYC), summing to 43 min.", "r²SCAN single point, 6 runs (spin-polarised): from 2.7 min (18 atoms, 91 k-points, cell with vacuum) to 16 min (36 atoms, 52 k-points, cell with vacuum) on 16 vCPUs (AMD EPYC), summing to 40 min.", "r²SCAN relaxation in a fixed cell, with its SCF unconverged (72 atoms, 18 k-points, spin-polarised, cell with vacuum): 2.1 h on 32 vCPUs (AMD EPYC).", "r²SCAN relaxation in a fixed cell, with its SCF unconverged (54 atoms, 15 k-points, spin-polarised, cell with vacuum): 5.1 h on 16 vCPUs (Intel Xeon).", "r²SCAN relaxation in a fixed cell, out of memory, 2 runs (spin-polarised, cell with vacuum): 4 s (54 atoms, 15 k-points) and 7 s (72 atoms, 18 k-points) on 32 vCPUs (Intel Xeon).", "r²SCAN relaxation in a fixed cell, unfinished (72 atoms, 18 k-points, spin-polarised, cell with vacuum): 5.0 h on 32 vCPUs (Intel Xeon).", "r²SCAN relaxation in a fixed cell, unfinished (54 atoms, 15 k-points, spin-polarised, cell with vacuum): 10 h on 16 vCPUs (AMD EPYC).", "Together these used 493 vCPU-hours.", "These runs were for 5 cuts of its faces together."]}}